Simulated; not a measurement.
{"formula": "Cu4NiSi2S7", "space_group": "P1", "property": "shifts of the vibrations at Γ with pressure", "method": {"name": "harmonic modes at Γ, from force constants by displacements in r²SCAN, in cells with 1% less and more volume, with the shape and atoms relaxed, in the same magnetic order", "program": "The DFT code, with our own scripts for the modes and their slopes", "known_error": "We haven't tested a magnet's slopes against measurement, but in 14 insulators without moments, half of 62 measured slopes, all under 10 cm⁻¹ per GPa, were met within 0.4."}, "notes": ["A Grüneisen parameter is −d ln ν/d ln V, and a slope is that times the frequency over the bulk modulus, both at zero pressure and 0 K.", "In our tests, two codes' Grüneisen parameters differed by up to 0.15 for lines above 170 cm⁻¹, and mostly by up to 0.4 for those from 90 to 150, and none under 90 was compared. For a line near 90 cm⁻¹ that pressure softens fast, they were −5.9 and −4.4.", "Polar modes are taken at their transverse frequencies.", "The cell's angles change too, so the axes' changes needn't add up to the volume's.", "The remaining notes are on the crystal's structure and ground state.", "r²SCAN can choose the wrong magnetic order, or give one to a crystal that really has none."], "caution": "The crystal's structure or ground state is in some doubt; see the notes after the results.", "values": {"highest_mode_slope_cm-1_per_GPa": 6.0, "highest_mode_gruneisen_parameter": 0.99, "least_gruneisen_parameter_of_modes_from_50_cm-1": 0.0, "modes": [{"frequency_cm-1": 77, "symmetry": "A", "allowed_in": "Raman and infrared", "gruneisen_parameter": 0.9, "slope_cm-1_per_GPa": 0.8, "kinetic_energy_and_motion": "Cu 74%, S 16%"}, {"frequency_cm-1": 80, "symmetry": "A", "allowed_in": "Raman and infrared", "gruneisen_parameter": 0.0, "slope_cm-1_per_GPa": 0.0, "kinetic_energy_and_motion": "Cu 69%, S 21%"}, {"frequency_cm-1": 85, "symmetry": "A", "allowed_in": "Raman and infrared", "gruneisen_parameter": 0.1, "slope_cm-1_per_GPa": 0.1, "kinetic_energy_and_motion": "Cu 79%, S 17%"}, {"frequency_cm-1": 88, "symmetry": "A", "allowed_in": "Raman and infrared", "gruneisen_parameter": 0.5, "slope_cm-1_per_GPa": 0.5, "kinetic_energy_and_motion": "Cu 84%"}, {"frequency_cm-1": 92, "symmetry": "A", "allowed_in": "Raman and infrared", "gruneisen_parameter": 0.6, "slope_cm-1_per_GPa": 0.6, "kinetic_energy_and_motion": "Cu 83%"}, {"frequency_cm-1": 99, "symmetry": "A", "allowed_in": "Raman and infrared", "gruneisen_parameter": 0.6, "slope_cm-1_per_GPa": 0.7, "kinetic_energy_and_motion": "Cu 60%, Ni 22%, S 17%"}, {"frequency_cm-1": 102, "symmetry": "A", "allowed_in": "Raman and infrared", "gruneisen_parameter": 1.8, "slope_cm-1_per_GPa": 2.1, "kinetic_energy_and_motion": "Cu 83%"}, {"frequency_cm-1": 111, "symmetry": "A", "allowed_in": "Raman and infrared", "gruneisen_parameter": 1.2, "slope_cm-1_per_GPa": 1.5, "kinetic_energy_and_motion": "Cu 76%"}, {"frequency_cm-1": 117, "symmetry": "A", "allowed_in": "Raman and infrared", "gruneisen_parameter": 1.4, "slope_cm-1_per_GPa": 1.9, "kinetic_energy_and_motion": "Cu 80%"}, {"frequency_cm-1": 126, "symmetry": "A", "allowed_in": "Raman and infrared", "gruneisen_parameter": 1.1, "slope_cm-1_per_GPa": 1.6, "kinetic_energy_and_motion": "Cu 47%, Ni 29%, S 15%"}, {"frequency_cm-1": 131, "symmetry": "A", "allowed_in": "Raman and infrared", "gruneisen_parameter": 0.9, "slope_cm-1_per_GPa": 1.4, "kinetic_energy_and_motion": "Ni 43%, Cu 36%"}, {"frequency_cm-1": 134, "symmetry": "A", "allowed_in": "Raman and infrared", "gruneisen_parameter": 1.3, "slope_cm-1_per_GPa": 1.9, "kinetic_energy_and_motion": "Cu 57%, Ni 20%"}, {"frequency_cm-1": 178, "symmetry": "A", "allowed_in": "Raman and infrared", "gruneisen_parameter": 1.7, "slope_cm-1_per_GPa": 3.4, "kinetic_energy_and_motion": "Cu 43%, S 32%, Si 21%"}, {"frequency_cm-1": 191, "symmetry": "A", "allowed_in": "Raman and infrared", "gruneisen_parameter": 1.65, "slope_cm-1_per_GPa": 3.6, "kinetic_energy_and_motion": "S 34%, Ni 26%, Cu 24%"}, {"frequency_cm-1": 196, "symmetry": "A", "allowed_in": "Raman and infrared", "gruneisen_parameter": 1.64, "slope_cm-1_per_GPa": 3.6, "kinetic_energy_and_motion": "S 45%, Si 24%, Cu 23%"}, {"frequency_cm-1": 202, "symmetry": "A", "allowed_in": "Raman and infrared", "gruneisen_parameter": 1.9, "slope_cm-1_per_GPa": 4.3, "kinetic_energy_and_motion": "S 42%, Cu 24%, Ni 18%"}, {"frequency_cm-1": 209, "symmetry": "A", "allowed_in": "Raman and infrared", "gruneisen_parameter": 1.3, "slope_cm-1_per_GPa": 3.1, "kinetic_energy_and_motion": "S 44%, Si 32%, Cu 20%"}, {"frequency_cm-1": 236, "symmetry": "A", "allowed_in": "Raman and infrared", "gruneisen_parameter": 1.05, "slope_cm-1_per_GPa": 2.8, "kinetic_energy_and_motion": "S 60%, Si 35%"}, {"frequency_cm-1": 262, "symmetry": "A", "allowed_in": "Raman and infrared", "gruneisen_parameter": 2.21, "slope_cm-1_per_GPa": 6.5, "kinetic_energy_and_motion": "S 83%"}, {"frequency_cm-1": 272, "symmetry": "A", "allowed_in": "Raman and infrared", "gruneisen_parameter": 1.99, "slope_cm-1_per_GPa": 6.1, "kinetic_energy_and_motion": "S 84%"}, {"frequency_cm-1": 281, "symmetry": "A", "allowed_in": "Raman and infrared", "gruneisen_parameter": 1.67, "slope_cm-1_per_GPa": 5.3, "kinetic_energy_and_motion": "S 87%"}, {"frequency_cm-1": 284, "symmetry": "A", "allowed_in": "Raman and infrared", "gruneisen_parameter": 1.78, "slope_cm-1_per_GPa": 5.7, "kinetic_energy_and_motion": "S 90%"}, {"frequency_cm-1": 287, "symmetry": "A", "allowed_in": "Raman and infrared", "gruneisen_parameter": 1.73, "slope_cm-1_per_GPa": 5.6, "kinetic_energy_and_motion": "S 94%"}, {"frequency_cm-1": 287, "symmetry": "A", "allowed_in": "Raman and infrared", "gruneisen_parameter": 1.61, "slope_cm-1_per_GPa": 5.2, "kinetic_energy_and_motion": "S 81%"}, {"frequency_cm-1": 292, "symmetry": "A", "allowed_in": "Raman and infrared", "gruneisen_parameter": 1.82, "slope_cm-1_per_GPa": 6.0, "kinetic_energy_and_motion": "S 83%"}, {"frequency_cm-1": 305, "symmetry": "A", "allowed_in": "Raman and infrared", "gruneisen_parameter": 1.59, "slope_cm-1_per_GPa": 5.5, "kinetic_energy_and_motion": "S 86%"}, {"frequency_cm-1": 310, "symmetry": "A", "allowed_in": "Raman and infrared", "gruneisen_parameter": 1.41, "slope_cm-1_per_GPa": 5.0, "kinetic_energy_and_motion": "S 87%"}, {"frequency_cm-1": 313, "symmetry": "A", "allowed_in": "Raman and infrared", "gruneisen_parameter": 1.47, "slope_cm-1_per_GPa": 5.2, "kinetic_energy_and_motion": "S 80%; stretches Ni–S"}, {"frequency_cm-1": 321, "symmetry": "A", "allowed_in": "Raman and infrared", "gruneisen_parameter": 1.51, "slope_cm-1_per_GPa": 5.5, "kinetic_energy_and_motion": "S 87%; stretches Ni–S"}, {"frequency_cm-1": 323, "symmetry": "A", "allowed_in": "Raman and infrared", "gruneisen_parameter": 1.46, "slope_cm-1_per_GPa": 5.3, "kinetic_energy_and_motion": "S 89%"}, {"frequency_cm-1": 331, "symmetry": "A", "allowed_in": "Raman and infrared", "gruneisen_parameter": 1.45, "slope_cm-1_per_GPa": 5.4, "kinetic_energy_and_motion": "S 81%; stretches Ni–S"}, {"frequency_cm-1": 364, "symmetry": "A", "allowed_in": "Raman and infrared", "gruneisen_parameter": 1.22, "slope_cm-1_per_GPa": 5.0, "kinetic_energy_and_motion": "S 91%"}, {"frequency_cm-1": 371, "symmetry": "A", "allowed_in": "Raman and infrared", "gruneisen_parameter": 1.33, "slope_cm-1_per_GPa": 5.6, "kinetic_energy_and_motion": "S 92%; stretches Si–S"}, {"frequency_cm-1": 424, "symmetry": "A", "allowed_in": "Raman and infrared", "gruneisen_parameter": 1.46, "slope_cm-1_per_GPa": 7.0, "kinetic_energy_and_motion": "S 57%, Si 43%; stretches Si–S"}, {"frequency_cm-1": 463, "symmetry": "A", "allowed_in": "Raman and infrared", "gruneisen_parameter": 1.11, "slope_cm-1_per_GPa": 5.8, "kinetic_energy_and_motion": "Si 56%, S 44%; stretches Si–S"}, {"frequency_cm-1": 500, "symmetry": "A", "allowed_in": "Raman and infrared", "gruneisen_parameter": 1.13, "slope_cm-1_per_GPa": 6.4, "kinetic_energy_and_motion": "Si 61%, S 39%; stretches Si–S"}, {"frequency_cm-1": 503, "symmetry": "A", "allowed_in": "Raman and infrared", "gruneisen_parameter": 1.15, "slope_cm-1_per_GPa": 6.6, "kinetic_energy_and_motion": "Si 59%, S 41%; stretches Si–S"}, {"frequency_cm-1": 522, "symmetry": "A", "allowed_in": "Raman and infrared", "gruneisen_parameter": 1.04, "slope_cm-1_per_GPa": 6.1, "kinetic_energy_and_motion": "Si 60%, S 40%; stretches Si–S"}, {"frequency_cm-1": 532, "symmetry": "A", "allowed_in": "Raman and infrared", "gruneisen_parameter": 0.99, "slope_cm-1_per_GPa": 6.0, "kinetic_energy_and_motion": "Si 61%, S 39%; stretches Si–S"}], "bulk_modulus_GPa": 88, "percent_change_of_axes_for_1_percent_of_volume": {"a": 0.31, "b": 0.35, "c": 0.32}}, "structure": {"cell": {"a": 5.259, "b": 6.297, "c": 8.149, "alpha": 97.34, "beta": 91.12, "gamma": 114.22}, "sites": [["Cu", "1a", 0, 0, 0], ["Cu", "1a", 0.13, 0.2935, 0.4271], ["Cu", "1a", 0.4179, 0.8525, 0.2955], ["Cu", "1a", 0.5774, 0.1567, 0.7214], ["Ni", "1a", 0.3073, 0.6054, 0.8704], ["Si", "1a", 0.7184, 0.4239, 0.1436], ["Si", "1a", 0.8825, 0.7225, 0.5755], ["S", "1a", 0.0859, 0.7016, 0.0808], ["S", "1a", 0.2361, 0.0014, 0.507], ["S", "1a", 0.4003, 0.3008, 0.9424], ["S", "1a", 0.5589, 0.5693, 0.3618], ["S", "1a", 0.6937, 0.8561, 0.7685], ["S", "1a", 0.8019, 0.1437, 0.2093], ["S", "1a", 0.9748, 0.4462, 0.6494]], "relaxed_in": "r²SCAN", "starting_structure": "a measured one from the Crystallography Open Database"}, "ground_state": {"method": "r²SCAN", "program": "dft", "energy_above_hull_meV_per_atom": 4, "magnetic_order": "antiferromagnetic"}, "notes_on_the_results": {"notes": ["A separate calculation of its harmonic spectrum, by frozen waves, found no imaginary mode at its own wavevectors.", "The remaining notes are on the crystal's structure and ground state.", "The crystal's relaxation began in space group C2 with 14 atoms in the primitive cell, and didn't keep that symmetry.", "The pattern of the opposed spins is in doubt, since the order that was lowest in rougher runs seems to lack a change of structure by which the ground state gained.", "Calculated moments can open a gap as narrow as this crystal's in one that is really a metal, as r²SCAN's do in TaSe₂, though a real gap may also be wider."]}, "run_times": {"this_property": ["r²SCAN relaxation in a fixed cell, 9 runs (28 atoms, 96 k-points, spin-polarised): from 98 s (1 step) to 3.5 min (5 steps) on 16 vCPUs (AMD EPYC), summing to 27 min.", "r²SCAN finite-difference Γ-point phonons with their ground state, 3 runs (28 atoms, 96 k-points, spin-polarised): 1.8 to 4.9 h each on 16 vCPUs, summing to 9.2 h.", "Together these used 155 vCPU-hours."]}}